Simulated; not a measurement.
{"formula": "C16H13FN2O6", "space_group": "P2_1", "property": "Bader charges", "method": {"name": "r²SCAN+rVV10, with Bader's analysis of the density", "program": "our DFT code", "known_error": "In our tests on over 100 crystals, our DFT code's and VASP's mean charges of an element differed by 0.01 e in the median, and by about 0.3 e at most, in perchlorates, where our DFT code's match a calculation with all the electrons."}, "notes": ["Sites are numbered by element in the order of the structure's list, and are given only where an element's atoms differ by 0.05 e or more.", "A Bader charge is not an oxidation state: in a salt it's usually smaller, and in an alloy it also counts how the atoms share the space.", "Our own script averages the atoms' charges, and gives any maximum of the density on a bond between two like atoms of a non-metal or metalloid to those atoms.", "The remaining notes are on the crystal's structure and ground state.", "In a crystal of molecules, the gap in r²SCAN+rVV10 was typically 35 to 45% narrower than by G₀W₀ in our tests."], "caution": "The crystal's structure or ground state is in some doubt; see the notes after the results.", "values": {"mean_charges_e": {"C": 0.53, "H": 0.13, "O": -1.15, "N": -1.31, "F": -0.68}, "charges_of_unlike_sites_e": {"C1": -0.03, "C2": -0.05, "C3": 1.49, "C4": -0.04, "C5": -0.03, "C6": 0.58, "C7": 0.37, "C8": 0.35, "C9": -0.03, "C10": -0.04, "C11": 1.98, "C12": 0.49, "C13": 0.49, "C14": 0.46, "C15": 0.9, "C16": 1.61, "H1": 0.07, "H2": 0.11, "H3": 0.05, "H4": 0.53, "H5": 0.08, "H6": 0.07, "H7": 0.12, "H8": 0.08, "H9": 0.09, "H10": 0.19, "H11": 0.12, "H12": 0.06, "H13": 0.1, "O1": -1.24, "O2": -0.98, "O3": -1.24, "O4": -1.23, "O5": -1.14, "O6": -1.08}, "mean_basin_volumes_Å3": {"C": 8.6, "H": 5.7, "O": 16.0, "N": 12.0, "F": 15.3}}, "structure": {"cell": {"a": 7.194, "b": 5.486, "c": 18.371, "beta": 103.42}, "sites": [["C", "2a", -0.0212, 0, 0.137], ["C", "2a", -0.0196, 0.2031, 0.0917], ["C", "2a", 0.107, 0.6692, 0.4119], ["C", "2a", 0.1265, 0.8312, 0.1471], ["C", "2a", 0.1282, 0.2341, 0.0551], ["C", "2a", 0.1837, 0.6577, 0.3465], ["C", "2a", 0.2076, 0.643, 0.6859], ["C", "2a", 0.2813, 0.5184, 0.6287], ["C", "2a", 0.2766, 0.865, 0.1115], ["C", "2a", 0.2753, 0.0652, 0.0644], ["C", "2a", 0.3118, 0.0319, 0.4492], ["C", "2a", 0.3172, 0.816, 0.3352], ["C", "2a", 0.3479, 0.845, 0.7156], ["C", "2a", 0.3927, 0.8833, 0.7988], ["C", "2a", 0.4628, 0.6517, 0.6247], ["C", "2a", 0.4415, 0.6959, 0.1231], ["H", "2a", 0.1351, 0.8352, 0.9167], ["H", "2a", 0.0576, 0.6572, 0.6855], ["H", "2a", 0.1395, 0.4694, 0.8367], ["H", "2a", 0.1126, 0.9035, 0.5014], ["H", "2a", 0.1246, 0.6708, 0.1811], ["H", "2a", 0.1278, 0.3897, 0.0188], ["H", "2a", 0.1996, 0.4239, 0.58], ["H", "2a", 0.2685, 0.9576, 0.8157], ["H", "2a", 0.2922, 0.0134, 0.6868], ["H", "2a", 0.3797, 0.8071, 0.287], ["H", "2a", 0.3896, 0.0875, 0.0355], ["H", "2a", 0.4376, 0.7139, 0.8291], ["H", "2a", 0.4341, 0.7788, 0.5776], ["O", "2a", 0.0099, 0.0242, 0.5734], ["O", "2a", 0.293, 0.4058, 0.7005], ["O", "2a", 0.3666, 0.1932, 0.4949], ["O", "2a", 0.4418, 0.1892, 0.915], ["O", "2a", 0.4514, 0.5532, 0.1837], ["O", "2a", 0.4803, 0.2737, 0.306], ["N", "2a", 0.1743, 0.8658, 0.4574], ["N", "2a", 0.3811, -0.0013, 0.3855], ["F", "2a", 0.1158, 0.4826, 0.2968]], "relaxed_in": "r²SCAN+rVV10", "starting_structure": "a measured one from the Crystallography Open Database"}, "ground_state": {"method": "r²SCAN+rVV10", "program": "our DFT code", "energy_above_hull_meV_per_atom": 296, "magnetic_order": "none"}, "notes_on_the_results": {"notes": ["The remaining notes are on the crystal's structure and ground state.", "The crystal's relaxation moved far from the starting structure.", "Its volume ends 8% smaller than in the measured structure from which it began. The calculation leaves out thermal and zero-point expansion."]}, "run_times": {"this_property": ["Our DFT code, r²SCAN+rVV10 single point with Bader charges (76 atoms, 60 k-points): 85 s on 16 vCPUs (Intel Xeon)."]}}